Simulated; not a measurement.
{"formula": "RbKMnBr4", "space_group": "P2_1/m", "property": "effective masses", "method": {"name": "r²SCAN+U+rVV10 without spin–orbit coupling or phonons, as the bare bands' conductivity masses, averaged over each edge's carriers at 300 K", "program": "The DFT code and BoltzTraP2 26.3.1"}, "notes": ["A carrier's mass is the harmonic mean over directions.", "The distance to the next band is the least at one k-point, among the states within 0.1 eV of the edge.", "The masses are averaged over magnetic domains.", "The moments are held in their order, which a real crystal may have lost at 300 K. Another order, even of nearly the same energy, can halve or double a heavy mass.", "These masses can depend strongly on the U, and with the same U two codes differed by a quarter in one of our tests. Real carriers in such a crystal may hop as small polarons, which are left out.", "The remaining notes are on the crystal's structure and ground state.", "In our tests on five chlorides and bromides, the gap in r²SCAN with a U was up to 1.5 eV too narrow.", "r²SCAN+U+rVV10 can choose the wrong magnetic order, or give one to a crystal that really has none."], "caution": "Some of these results are doubtful; see the notes after them.", "values": {"electron_mass_mₑ": 0.45, "electron_masses_by_direction_mₑ": {"at 15° from [101]": 0.44, "along [10−1]": 0.45, "along b": 0.46}, "electron_density_of_states_mass_mₑ": 0.43, "effective_density_of_conduction_states_at_300_K_per_cm3": 7.1e+18, "distance_to_the_next_conduction_band_of_its_spin_eV": 0.26, "hole_mass_mₑ": 3.4, "hole_masses_by_direction_mₑ": {"along b": 1.2, "at 12° from the normal to the bc plane": 25, "at 12° from c": 28}, "hole_density_of_states_mass_mₑ": 5.3, "effective_density_of_valence_states_at_300_K_per_cm3": 3.1e+20, "distance_to_the_next_valence_band_of_its_spin_eV": 0.0}, "structure": {"cell": {"a": 7.4, "b": 7.42, "c": 9.276, "beta": 108.46}, "sites": [["Rb", "2e", 0.2362, 0.25, 0.4342], ["K", "2e", 0.2785, 0.25, 0.946], ["Mn", "2e", 0.7228, 0.25, 0.8065], ["Br", "2e", 0.9158, 0.25, 0.081], ["Br", "2e", 0.9141, 0.25, 0.6281], ["Br", "4f", 0.5084, 0.0073, 0.25]], "relaxed_in": "r²SCAN+U+rVV10 (U = 1.7 eV on Mn)", "starting_structure": "a calculated one from the Alexandria database"}, "ground_state": {"method": "r²SCAN+U+rVV10", "program": "dft", "energy_above_hull_meV_per_atom": 28, "magnetic_order": "antiferromagnetic"}, "notes_on_the_results": {"notes": ["The magnetic cell is twice as large as the crystal's primitive cell. That folds the bands, so the next band can be the same one, brought from another wavevector."], "on_the_method": {"known_error": "We have no test on magnets or on bands as narrow as its holes', whose masses depend strongly on the functional and the U, and whose real carriers often hop as small polarons."}}, "run_times": {"this_property": ["r²SCAN+U+rVV10 single point with band energies, 8 runs (28 atoms, 45 k-points, spin-polarised): from 53 s (bands at 31 k-points) to 4.5 min (bands at 160 k-points) on 16 vCPUs, summing to 18 min.", "BoltzTraP2, band interpolation and Boltzmann transport (28 atoms, 30 bands, 551 irreducible k-points): 25 s on 4 vCPUs (AMD EPYC).", "Together these used 4.8 vCPU-hours."]}}